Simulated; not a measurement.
{"guest": "Cu", "face": "Mo(100)", "about": "Cu in place of Mo, from the face inwards. That bears on whether it gathers at the face of a growing film of Mo, or is buried in it.", "method": "Plane-wave PAW DFT in VASP 6.6.1, with its usual datasets at 450 eV. rev-vdW-DF2 made the structures, from the proposals of the learned potential PET-MAD. RPBE, BEEF-vdW and r²SCAN+rVV10 are single points on those, with all lengths scaled to each one's own lattice. The face is an ideal one, in a small cell with no other defect, and energies are electronic unless they say otherwise. The slab is Mo56, 9.3 Å thick with its lowest 16 atoms held, in a cell of 0.79 nm² by 22.9 Å. Its k-mesh is 3×3 for structures and 4×4 shifted for energies, which are extrapolated from a Gaussian smearing of 0.2 eV, and have a dipole correction. The slab's runs have no spin, and each state was tested for a magnet from one start in rev-vdW-DF2. Against rev-vdW-DF2's, lengths are +0.9% in RPBE, +0.6% in BEEF-vdW, +0.0% in r²SCAN+rVV10. The guest is counted from solid Cu, and the atom that it replaces from solid Mo.", "search": "One Mo atom was replaced in each of 4 of its planes. At each site, PET-MAD relaxed 32 starts up to 1.5 Å off the site, and DFT the lowest one or two that stayed within 2.4 Å of it and left the other atoms on theirs. Any structure in which whole planes of the film had slid was set aside, even if lower, since these values are for the unfaulted film. The guest may be lower between the atoms, on top of the face, or where a neighbour has filled the site, none of which is sought here, and nor is any barrier.", "known_errors": ["Our check against measurements, mostly quoted ones, had only lone atoms in pure metals, with no halogen and only two on a lattice site. It added the interstitials' zero-point energies. For the deepest H's energy against the enthalpy of solution in the bulk, in 14 cases (H), rev-vdW-DF2 was off by a mean 0.11 eV (24% of their mean size), and by 21% in the changes between them, which met our mark. The first figure is 42% in RPBE, 52% in BEEF-vdW and 23% in r²SCAN+rVV10. For the face's state against the deepest, beside the enthalpy of segregation, in 15 cases (C, S, Si and H), rev-vdW-DF2 was off by a mean 0.29 eV (23% of their mean size), and by 56% in the changes between them, which missed our mark. The first figure is 25% in RPBE, 25% in BEEF-vdW and 30% in r²SCAN+rVV10. Those on a lattice site were off by 0.70 eV (50%) and 0.75 eV (79%), against measurements that we had marked beforehand as weak.", "In random samples, the differences between a case's states and tops moved by a mean 0.01 eV (1% of their mean size) and at most 0.10 eV, in 174 cases, with two more k-points each way in rev-vdW-DF2. Lone atoms' formation energies then moved by a mean 0.01 eV (1% of their mean size) and at most 0.14 eV, in 171 cases. The Bader charges' grid wasn't tested.", "Our DFT code, a second code with its own datasets, differed on the energies between states and tops by a mean 0.02 eV (1% of their mean size) and at most 0.14 eV, in 122 cases, and in r²SCAN+rVV10 by a mean 0.02 eV (1% of their mean size) and at most 0.15 eV, in 122 cases. It didn't repeat the formation energies.", "On lattice sites, a larger slab moved those differences in rev-vdW-DF2 by a mean 0.11 eV (13% of their mean size) and at most 0.53 eV, in 18 cases, and the formation energies by a mean 0.09 eV (5% of their mean size) and at most 0.59 eV, in 20 cases.", "Between the atoms, a larger slab moved those differences in rev-vdW-DF2 by a mean 0.08 eV (4% of their mean size) and at most 0.37 eV, in 9 cases, and the formation energies by a mean 0.05 eV (4% of their mean size) and at most 0.20 eV, in 9 cases.", "With three times the starts, on the same potential, 1 of 119 states and 1 of 15 tops were new or over 0.05 eV lower."], "sites": [{"site_under_the_outermost_atoms_Å": 0.0, "the_guest_lies": "in the site", "formation_energy_eV": {"rev-vdW-DF2": -0.63, "RPBE": -0.61, "BEEF-vdW": -0.62, "r²SCAN+rVV10": -0.47, "range": "0.16 eV, 27% of their mean size", "signs": "agree"}, "energy_over_that_at_4.6_Å_eV": {"rev-vdW-DF2": -1.92, "RPBE": -1.88, "BEEF-vdW": -1.92, "r²SCAN+rVV10": -1.87, "range": "0.05 eV, 3% of their mean size", "signs": "agree"}, "in_rev-vdW-DF2": {"move_off_the_site_Å": 0.22, "height_over_the_clean_face's_outermost_atoms_Å": -0.04, "nearest_neighbours_Å": {"Mo": [2.65, 2.65, 2.65, 2.65, 2.96, 3.11, 3.11, 3.11, 3.11]}, "bader_charge_e": -0.34, "largest_move_of_a_film_atom_Å": 0.25, "it_and_its_neighbours_Å": "Cu 0.00 0.00 -0.04; Mo 0.00 -2.26 -1.43; Mo -2.26 0.00 -1.43; Mo 2.26 0.00 -1.43; Mo 0.00 2.26 -1.43; Mo 0.00 0.00 -3.00; Mo -2.20 -2.20 -0.06; Mo 2.20 -2.20 -0.06; Mo -2.20 2.20 -0.06; Mo 2.20 2.20 -0.06"}}, {"site_under_the_outermost_atoms_Å": 1.4, "the_guest_lies": "in the site", "formation_energy_eV": {"rev-vdW-DF2": 1.28, "RPBE": 1.25, "BEEF-vdW": 1.26, "r²SCAN+rVV10": 1.4, "range": "0.15 eV, 12% of their mean size", "signs": "agree"}, "energy_over_that_at_4.6_Å_eV": {"rev-vdW-DF2": -0.01, "RPBE": -0.02, "BEEF-vdW": -0.04, "r²SCAN+rVV10": 0.0, "range": "0.04 eV, of values near zero", "signs": "too near zero to tell"}, "in_rev-vdW-DF2": {"move_off_the_site_Å": 0.11, "height_over_the_clean_face's_outermost_atoms_Å": -1.39, "nearest_neighbours_Å": {"Mo": [2.71, 2.71, 2.73, 2.73, 2.8, 2.8, 2.84, 2.84, 2.96, 3.06, 3.06, 3.17, 3.24]}, "bader_charge_e": -0.34, "largest_move_of_a_film_atom_Å": 0.32, "it_and_its_neighbours_Å": "Cu 0.00 0.00 -1.39; Mo 0.20 -2.34 -0.05; Mo 2.34 -0.21 -0.05; Mo 0.08 2.17 -3.05; Mo -2.17 -0.08 -3.05; Mo 0.11 2.42 0.01; Mo -2.42 -0.12 0.01; Mo 2.29 -0.09 -3.07; Mo 0.09 -2.29 -3.07; Mo -2.09 2.09 -1.46; Mo -2.06 -2.26 -1.44; Mo 2.26 2.06 -1.44; Mo 0.07 -0.07 -4.56; Mo 2.29 -2.29 -1.44"}}, {"site_under_the_outermost_atoms_Å": 3.0, "the_guest_lies": "in the site", "formation_energy_eV": {"rev-vdW-DF2": 1.07, "RPBE": 1.04, "BEEF-vdW": 1.06, "r²SCAN+rVV10": 1.2, "range": "0.16 eV, 15% of their mean size", "signs": "agree"}, "energy_over_that_at_4.6_Å_eV": {"rev-vdW-DF2": -0.22, "RPBE": -0.23, "BEEF-vdW": -0.24, "r²SCAN+rVV10": -0.2, "range": "0.04 eV, 18% of their mean size", "signs": "agree"}, "in_rev-vdW-DF2": {"move_off_the_site_Å": 0.06, "height_over_the_clean_face's_outermost_atoms_Å": -3.08, "nearest_neighbours_Å": {"Mo": [2.69, 2.71, 2.71, 2.74, 2.75, 2.76, 2.78, 2.78, 2.96, 3.05, 3.09, 3.09, 3.15, 3.15]}, "bader_charge_e": -0.29, "largest_move_of_a_film_atom_Å": 0.2, "it_and_its_neighbours_Å": "Cu 0.00 0.00 -3.08; Mo 2.22 0.00 -4.61; Mo -0.03 -2.24 -4.61; Mo -0.03 2.25 -4.61; Mo -2.27 0.00 -4.61; Mo -2.23 0.00 -1.46; Mo 2.20 0.00 -1.42; Mo -0.02 -2.24 -1.43; Mo -0.02 2.24 -1.43; Mo 0.03 0.00 -0.12; Mo -0.03 0.00 -6.13; Mo 2.17 -2.20 -3.06; Mo 2.17 2.20 -3.06; Mo -2.24 -2.21 -3.04; Mo -2.24 2.22 -3.04"}}, {"site_under_the_outermost_atoms_Å": 4.6, "the_guest_lies": "in the site", "formation_energy_eV": {"rev-vdW-DF2": 1.29, "RPBE": 1.27, "BEEF-vdW": 1.3, "r²SCAN+rVV10": 1.4, "range": "0.13 eV, 10% of their mean size", "signs": "agree"}, "in_rev-vdW-DF2": {"move_off_the_site_Å": 0.02, "height_over_the_clean_face's_outermost_atoms_Å": -4.62, "nearest_neighbours_Å": {"Mo": [2.73, 2.74, 2.74, 2.74, 2.74, 2.75, 2.75, 2.75, 3.09, 3.1, 3.1, 3.11, 3.12, 3.12]}, "bader_charge_e": -0.35, "largest_move_of_a_film_atom_Å": 0.09, "it_and_its_neighbours_Å": "Cu 0.00 0.00 -4.62; Mo 2.23 0.00 -6.20; Mo -0.01 -2.24 -6.20; Mo -0.01 2.24 -6.20; Mo 2.24 0.00 -3.04; Mo -2.23 0.00 -3.02; Mo -2.25 0.00 -6.20; Mo -0.01 -2.25 -3.03; Mo -0.01 2.25 -3.03; Mo 0.02 0.00 -1.53; Mo 2.19 2.20 -4.61; Mo 2.19 -2.20 -4.61; Mo -0.01 0.00 -7.73; Mo -2.21 -2.20 -4.61; Mo -2.21 2.20 -4.61"}}], "doubts": ["Some of these results are doubtful; see the notes after them."], "notes_on_the_results": {"doubts": ["The state at 0.0 Å may be a magnet, as its test with spin gave no usable energy."]}, "run_times": ["rev-vdW-DF2 single points on a crystal at several volumes in VASP, 2 runs (1 atoms): 353 to 406 s each on 16 vCPUs (AMD EPYC).", "RPBE single points on a crystal at several volumes in VASP, 2 runs (1 atoms): 24 to 25 s each on 16 vCPUs (AMD EPYC).", "BEEF-vdW single points on a crystal at several volumes in VASP, 2 runs (1 atoms): 333 to 420 s each on 16 vCPUs (AMD EPYC).", "r²SCAN+rVV10 single points on a crystal at several volumes in VASP, 2 runs (1 atoms): 81 to 94 s each on 16 vCPUs (AMD EPYC).", "a search with the learned potential PET-MAD, 5 runs (56 atoms): 50 to 138 s each on 16 vCPUs (AMD EPYC, Intel Xeon).", "rev-vdW-DF2 relaxation of a slab in VASP, with the learned potential PET-MAD choosing the steps, 7 runs (56 atoms): 1,344 to 3,651 s each on 16 vCPUs (AMD EPYC, Intel Xeon).", "rev-vdW-DF2 single point on a slab in VASP, with Bader's charges by critic2, 5 runs (56 atoms): 912 to 1,481 s each on 16 vCPUs (AMD EPYC, Intel Xeon).", "RPBE, BEEF-vdW and r²SCAN+rVV10 single points on a slab in VASP, 5 runs (56 atoms): 3,595 to 5,565 s each on 16 vCPUs (AMD EPYC, Intel Xeon).", "rev-vdW-DF2 test for spin in VASP, 5 runs (56 atoms): 3,089 to 17,626 s each on 16 vCPUs (AMD EPYC, Intel Xeon)."]}